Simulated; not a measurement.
{"formula": "Sc5Tc2O12", "space_group": "C2/m", "property": "band gap", "method": {"name": "HSE06, without phonons or spin–orbit coupling", "program": "dft", "known_error": "In our one test on a magnet of a 4d or 5d metal HSE06's gap was about 2 eV wider than the measured one, and in 44 magnetic insulators of 3d metals it missed by 0.7 eV on average."}, "notes": ["The least direct gap is taken within one spin.", "Whether the gap is direct is judged in the zone of the magnetic cell, which is twice as large as the crystal's primitive cell and folds its bands.", "The remaining notes are on the crystal's structure and ground state.", "r²SCAN can choose the wrong magnetic order, or give one to a crystal that really has none."], "caution": "Some of these results are doubtful; see the notes after them.", "values": {"band_gap_eV": 1.35, "gap_type": "between opposite spins", "least_direct_gap_eV": 1.68}, "structure": {"cell": {"a": 11.587, "b": 5.452, "c": 7.094, "beta": 107.68}, "sites": [["Sc", "2a", 0, 0, 0], ["Sc", "4i", 0.2983, 0, 0.1395], ["Sc", "4i", 0.3153, 0, 0.6946], ["Tc", "4h", 0, 0.22, 0.5], ["O", "4i", 0.0132, 0, 0.2934], ["O", "4i", 0.4966, 0, 0.6885], ["O", "8j", 0.1503, 0.2522, 0.0631], ["O", "8j", 0.173, 0.254, 0.6033]], "relaxed_in": "r²SCAN", "starting_structure": "a calculated one from the Alexandria database"}, "ground_state": {"method": "r²SCAN", "program": "dft", "energy_above_hull_meV_per_atom": 24, "band_gap_eV": 0.24, "magnetic_order": "ferrimagnetic", "kind_of_order_is_decided_in_this_method": false}, "notes_on_the_results": {"notes": ["The valence top is in the majority spin, and the conduction bottom in the other.", "HSE06 can hold up moments and open a false gap in a compound of a 4d or 5d metal that is really a metal, as many ruthenates and molybdates are.", "The remaining notes are on the crystal's structure and ground state.", "The magnetic order is undecided, since the runs disagree on how the lowest states rank.", "In its magnetic order, a distortion shifts atoms by up to 0.06 Å, which is averaged out in the structure that is given."]}, "run_times": {"this_property": ["HSE06 single point with band energies (38 atoms, 25 k-points, bands at 7 k-points, spin-polarised): 2.0 min on 32 vCPUs (Intel Xeon)."]}}